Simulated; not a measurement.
{"formula": "C10H6CaN4O4", "space_group": "I4_1/amd", "property": "band gap under pressure", "method": {"name": "r²SCAN+rVV10, from cells of slightly less and more volume with the shape and atoms relaxed, at 0 K", "program": "dft", "known_error": "In our tests of r²SCAN on nine mostly stiff crystals without moments, the gap's dE/d ln V was on average 1.0 eV from the measured one and its dE/dP 7 meV per GPa, though a soft crystal's error per GPa can be many times that."}, "notes": ["Its molecules, chains or layers are only weakly bound to one another, so the modulus, and any slope per GPa, is rough.", "The remaining notes are on the crystal's structure and ground state.", "The gap in r²SCAN+rVV10 is typically 20 to 30% too narrow, by our tests."], "values": {"gap_slope_with_pressure_meV_per_GPa": -40.4, "gap_slope_with_log_volume_eV": 1.21, "least_direct_gap_slope_with_log_volume_eV": 1.22, "hydrostatic_bulk_modulus_GPa": 30.0}, "structure": {"origin_choice": 2, "cell": {"a": 6.495, "c": 25.402}, "sites": [["Ca", "4a", 0, 0.75, 0.125], ["C", "8e", 0, 0.25, 0.1081], ["C", "8e", 0, 0.25, 0.168], ["C", "8e", 0, 0.25, 0.2727], ["C", "16h", 0, 0.0676, 0.2444], ["O", "16h", 0, 0.0782, 0.0857], ["N", "16h", 0, 0.0668, 0.1917], ["H", "8e", 0, 0.25, 0.3153], ["H", "16h", 0, 0.0802, 0.7358]], "relaxed_in": "r²SCAN+rVV10", "starting_structure": "a measured one from the Crystallography Open Database"}, "ground_state": {"method": "r²SCAN+rVV10", "program": "dft", "energy_above_hull_meV_per_atom": 218, "band_gap_eV": 3.35, "magnetic_order": "none"}, "notes_on_the_results": {"notes": ["With 2% less and more volume (steps of 0.02 in ln V), and the shape and atoms relaxed, the pressure changes by +0.65 and −0.55 GPa, which is a bulk modulus of 30.0 GPa. Each 1% of volume changes a by 0.26% and c by 0.49%.", "The r²SCAN+rVV10 gap changes by −25 meV when squeezed and by +23 meV when stretched, so dE/d ln V is 1.21 eV and dE/dP is −40.4 meV per GPa.", "The gap stays direct, so the least direct gap has nearly the same slope."]}, "run_times": {"this_property": ["r²SCAN+rVV10 relaxation in a fixed cell, 5 runs (50 atoms, 64 k-points): from 12 s (1 step) to 30 s (7 steps) on 16 vCPUs (AMD EPYC), summing to 95 s.", "r²SCAN+rVV10 single point with band energies, 3 runs (50 atoms, 25 k-points, bands at 35 k-points): 14 to 16 s each on 16 vCPUs (AMD EPYC), summing to 45 s.", "Together these used 37 vCPU-minutes."]}}